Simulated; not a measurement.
{"material": "amorphous Bi₇₀Al₃₀ oxide", "family": "optical oxide films and glasses", "design": {"base": "Bi", "second": "Al", "second_percent": 30, "third": null, "third_percent": 0, "fourth": null, "fourth_percent": 0}, "nominal_atomic_percent": {"Al": 12.0, "Bi": 28.0, "O": 60.0}, "method": "One cell of this glass, which learned potentials quenched from the melt and DFT then relaxed. One cell's values scatter about the glass's. Springs kept the hot anions from pairing. So fast a quench leaves more disorder than a real glass has, and the composition may really crystallise or unmix. VASP then calculated the cells in r²SCAN+rVV10 at one k-point, without spin. A cell counts as relaxed if no force is over 0.15 eV/Å. A learned potential proposes how the ions follow a strain or a field, and directions in which it slides are pinned. That can leave one cell's modulus a fifth too high. The moduli are Voigt's averages, an upper bound. Neighbours are counted within 1.32 times the cation's usual distance to its three nearest anions, and their means are over the cations. The mean bond length averages each kind of bond's median. The formation energy is from the elements' crystals and molecules, whose runs had their own cutoff and k-meshes, with no correction. The electrons' responses are plain r²SCAN's. The spectrum is of independent electrons on a finer mesh, with the empty bands raised by HSE06's shift. Tauc's line is fitted where α is 30,000 to 200,000 per cm, and no gap is given where it ends well below the cells' lowest transitions. The index is at 633 nm, from ε∞ in a finite field, with that spectrum's dispersion.", "check_against_measurements": {"summary": "Against measurements on dense films and bulk glasses of oxides and oxynitrides, this method's mean error, and its root-mean-square error in a change, were: density 1% low and 5% (45 cases); Young's modulus 18% low and 21% (29 cases); index 1% high and 3% (34 cases); dielectric constant κ 3% low and 37% (76 cases); Tauc gap 13% low and 23% (31 cases, and 1 with no value). Over amorphous materials of all sorts, they were 1% high and 2% for 50 bond lengths, and 1% high and 13% for 53 coordination numbers. No formation energy or thermal conductivity was compared.", "properties": {"density": {"bar": "met", "least_change_taken_as_resolved": "12%"}, "Young's modulus": {"bar": "missed, with an error in a change of 21% (23% among films), against a bar of 11% and 64% for predicting no change", "least_change_taken_as_resolved": "26%"}, "refractive index": {"bar": "missed, with an error in a change of 4.1% among films, against a bar of 3.5% and 19% for predicting no change", "least_change_taken_as_resolved": "7%"}, "dielectric constant κ": {"bar": "missed, with an error in a change of 37% (45% among films), against a bar of 15% and 90% for predicting no change", "least_change_taken_as_resolved": "57%"}, "Tauc gap": {"bar": "missed, with an error in a change of 23%, against a bar of 9% and 39% for predicting no change", "least_change_taken_as_resolved": "26%"}, "mean bond length": {"bar": "missed, with an error in a change of 2.7% among films, against a bar of 2% and 22% for predicting no change", "least_change_taken_as_resolved": "4%"}, "mean coordination number": {"bar": "missed, with an error in a change of 13% (15% among films), against a bar of 10% and 69% for predicting no change", "least_change_taken_as_resolved": "17%"}}}, "atoms_in_the_cell": {"Al": 12, "Bi": 28, "O": 60}, "density_g_per_cm3": 7.357, "youngs_modulus_gpa": 52.813, "mean_coordination": 4.925, "mean_bond_length_angstrom": 2.157, "formation_energy_ev_per_atom": -1.854, "bulk_modulus_gpa": 41.927, "shear_modulus_gpa": 20.469, "hse06_gap_between_levels_at_gamma_ev": 3.474, "failures": ["It gave no response to a field. Its Born charges missed their sum rule by over 0.1 e an atom, as a stalled run's can, and it is left out."], "structure_from_the_learned_potential": {"cubic_cell_side_angstrom": 11.897, "positions_angstrom": {"Al": [[9.731, 9.273, 4.132], [11.887, 5.383, 1.717], [2.724, 6.706, 2.146], [5.866, 11.428, 9.375], [10.753, 0.974, 11.109], [1.089, 5.881, 4.532], [10.117, 8.126, 1.842], [5.62, 8.818, 6.208], [6.26, 0.854, 0.48], [3.011, 0.802, 0.056], [5.28, 1.76, 7.429], [1.099, 9.103, 3.39]], "Bi": [[4.751, 5.39, 4.194], [11.654, 10.77, 8.515], [8.311, 9.578, 7.385], [2.733, 5.118, 7.966], [7.12, 11.452, 3.888], [11.267, 7.568, 7.021], [5.944, 8.031, 9.837], [2.599, 1.36, 8.591], [6.466, 4.556, 1.481], [8.191, 10.354, 11.668], [8.53, 1.397, 8.535], [1.485, 3.506, 11.421], [0.582, 10.237, 0.437], [1.347, 6.792, 10.516], [11.51, 3.685, 7.12], [2.51, 2.528, 5.256], [8.807, 1.906, 1.851], [3.737, 11.378, 4.83], [6.28, 8.05, 3.007], [9.272, 5.422, 3.731], [2.448, 8.444, 6.181], [10.097, 3.975, 11.118], [7.21, 2.846, 5.412], [7.905, 5.134, 8.284], [9.564, 7.353, 10.235], [10.472, 0.74, 5.693], [4.466, 9.928, 0.818], [0.658, 1.044, 2.53]], "O": [[4.588, 0.289, 0.747], [1.288, 5.152, 6.103], [5.017, 9.989, 2.834], [9.836, 8.589, 5.726], [6.863, 2.428, 0.98], [1.409, 3.478, 8.352], [7.951, 8.806, 9.962], [6.77, 2.572, 7.925], [11.737, 5.235, 3.482], [8.575, 4.097, 2.13], [5.556, 1.354, 5.737], [9.175, 10.953, 4.103], [5.259, 7.663, 4.918], [10.369, 11.521, 10.074], [2.127, 9.909, 4.653], [5.106, 3.795, 2.841], [2.06, 8.325, 2.115], [1.157, 10.82, 2.375], [11.556, 3.812, 0.979], [9.8, 9.038, 0.392], [10.785, 8.807, 8.833], [1.623, 5.799, 1.074], [7.419, 11.838, 1.557], [9.229, 4.005, 5.251], [11.632, 2.419, 10.538], [11.188, 9.03, 3.033], [10.629, 6.551, 1.357], [9.288, 1.855, 11.539], [6.607, 0.335, 10.76], [7.758, 5.962, 10.2], [10.091, 11.068, 7.124], [7.251, 11.327, 8.264], [9.299, 3.7, 8.89], [7.698, 1.642, 3.761], [8.53, 1.382, 6.311], [0.929, 7.652, 4.662], [2.603, 5.736, 3.644], [3.102, 1.953, 10.636], [11.449, 0.189, 0.625], [6.227, 8.122, 7.723], [6.48, 9.171, 0.483], [2.648, 0.683, 6.302], [2.814, 5.349, 10.186], [0.739, 9.321, 7.002], [2.276, 11.162, 11.527], [6.885, 5.79, 3.385], [0.42, 2.498, 5.478], [2.451, 1.097, 3.684], [7.014, 9.74, 5.623], [3.85, 2.809, 7.626], [9.39, 6.675, 8.15], [4.692, 0.524, 8.541], [1.925, 1.781, 1.046], [4.201, 9.848, 6.429], [5.166, 9.942, 9.966], [4.539, 6.684, 2.276], [1.426, 6.834, 8.377], [11.746, 5.354, 10.407], [10.929, 1.622, 7.588], [8.78, 8.268, 3.009]]}}, "structure_relaxed_by_dft": {"cubic_cell_side_angstrom": 11.721, "positions_angstrom": {"Al": [[9.572, 9.085, 4.051], [11.72, 5.218, 1.738], [2.785, 6.662, 1.996], [5.742, 11.169, 9.243], [10.534, 0.987, 10.919], [1.253, 5.8, 4.449], [10.001, 7.963, 1.767], [5.476, 8.636, 6.101], [6.17, 0.858, 0.466], [2.98, 0.825, 11.717], [5.207, 1.643, 7.283], [1.095, 8.991, 3.312]], "Bi": [[4.742, 5.315, 4.606], [11.498, 10.535, 8.492], [8.175, 9.274, 7.275], [2.836, 5.07, 7.899], [7.024, 11.286, 3.848], [11.132, 7.34, 6.924], [5.852, 7.712, 9.764], [2.506, 1.32, 8.435], [6.272, 4.545, 1.636], [8.101, 10.209, 11.486], [8.428, 1.229, 8.423], [1.498, 3.509, 11.162], [0.532, 10.086, 0.408], [1.363, 6.795, 10.403], [11.308, 3.567, 7.185], [2.423, 2.573, 5.156], [8.705, 1.947, 1.821], [3.685, 11.263, 4.67], [6.052, 8.018, 2.792], [9.046, 5.539, 3.847], [2.412, 8.378, 6.134], [9.913, 3.945, 10.918], [7.146, 2.804, 5.367], [7.768, 5.022, 7.966], [9.402, 7.18, 10.119], [10.504, 0.593, 5.646], [4.306, 9.7, 0.647], [0.593, 1.129, 2.457]], "O": [[4.515, 0.263, 0.682], [1.52, 5.066, 6.015], [4.882, 9.9, 2.733], [9.664, 8.294, 5.599], [6.691, 2.453, 1.005], [1.468, 3.469, 8.361], [7.808, 8.673, 9.81], [6.697, 2.474, 7.755], [11.706, 5.097, 3.488], [8.352, 4.098, 2.334], [5.556, 1.199, 5.609], [9.087, 10.773, 4.081], [4.884, 7.534, 4.825], [10.074, 11.308, 9.974], [2.083, 9.809, 4.566], [4.959, 3.817, 3.074], [1.978, 8.236, 1.97], [1.126, 10.719, 2.33], [11.333, 3.67, 0.971], [9.777, 8.851, 0.287], [10.72, 8.533, 8.83], [1.616, 5.662, 1.065], [7.346, 11.708, 1.55], [8.937, 4.358, 5.609], [11.413, 2.401, 10.295], [11.026, 8.876, 2.965], [10.454, 6.361, 1.351], [9.051, 1.869, 11.283], [6.559, 0.287, 10.579], [7.461, 5.909, 9.921], [9.88, 10.84, 7.145], [7.105, 11.083, 8.095], [9.209, 3.645, 8.7], [7.739, 1.605, 3.742], [8.63, 1.452, 6.218], [0.97, 7.54, 4.575], [2.834, 5.799, 3.586], [3.133, 2.011, 10.431], [11.191, 0.228, 0.631], [6.054, 7.862, 7.597], [6.401, 8.953, 0.53], [2.513, 0.682, 6.173], [2.875, 5.376, 10.124], [0.585, 9.238, 6.822], [2.207, 11.045, 11.226], [6.711, 5.754, 3.631], [0.299, 2.512, 5.364], [2.434, 1.159, 3.552], [6.911, 9.438, 5.465], [3.807, 2.743, 7.401], [9.203, 6.619, 7.974], [4.583, 0.458, 8.415], [1.894, 1.806, 0.967], [4.163, 9.785, 6.345], [5.036, 9.723, 9.923], [4.501, 6.919, 1.644], [1.511, 6.813, 8.254], [11.586, 5.34, 10.189], [10.992, 1.454, 7.59], [8.633, 8.104, 2.887]]}}, "run_times": ["melt and quench on the learned potential PET-MAD-S 1.6 (with VASP's single points, to correct its pressure), 6 runs (100 atoms): 8,873 to 10,159 s each on 4 vCPUs (AMD EPYC).", "r²SCAN+rVV10 relaxation in VASP, 6 runs (100 atoms): 693 to 2,883 s each on 16 vCPUs (AMD EPYC).", "r²SCAN response to a field in VASP, 3 runs (100 atoms): 1,567 to 6,655 s each on 16 vCPUs (AMD EPYC, Intel Xeon).", "a step, with no result, 3 runs: 2,841 to 4,967 s each on 16 vCPUs (AMD EPYC).", "r²SCAN+rVV10 elastic constants in VASP, 6 runs (100 atoms): 782 to 1,727 s each on 16 vCPUs (AMD EPYC, Intel Xeon).", "HSE06 levels in VASP, 4 runs (100 atoms): 198 to 328 s each on 16 vCPUs (AMD EPYC).", "r²SCAN optical spectrum in VASP, 4 runs (100 atoms): 393 to 1,004 s each on 16 vCPUs (AMD EPYC, Intel Xeon).", "r²SCAN response to a field in VASP, with no result: 9,756 s on 16 vCPUs (AMD EPYC)."]}